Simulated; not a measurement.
{"formula": "Sr3In2Ge4", "space_group": "C2/m", "property": "orbital make-up of the electronic states", "method": {"name": "r²SCAN, with Löwdin's projections of the states", "program": "our DFT code", "known_error": "In our tests on 61 crystals, our DFT code and VASP agreed within 0.05 eV on a centre and 1 point on a share nine times in ten, but another choice of orbitals often changes a share by 10 to 60% of itself, and typically moves a centre by 0.1 eV, or by 0.3 for an early metal's d and 0.7 for a metal's p."}, "notes": ["Our DFT code projects the states on free atoms' orbitals, made orthogonal by Löwdin's method, and our own script averages over energy, so counts and shares are approximate.", "A shell's centre is the mean energy of the middle 80% of its filled states, over all its element's atoms, and its marks are the means around their 10% and 90% points. Its count includes its share of the bonds, so a formally empty shell has one too.", "Energies are from the Fermi level, and states are counted down to −17 eV. A shell may have gaps between its marks, so its centre is a mean and needn't be a level. Weight in a distant band can pull a mark far out, and the centre too.", "Densities of states are of both spins, and are converged to about 5%, except beside narrow peaks and in dips. Those at the Fermi level are averaged over about 0.1 eV, so beside a steep edge they take in its tail.", "The rest of the states lies in shells that aren't named, such as most elements' outer s, or in no orbital, as between the atoms. Most metals' empty p shells aren't projected on, so their neighbours' counts and shares take in part of that weight.", "The empty d shell of Sr is projected on for the shares, and not for the counts.", "The d shell of Sr is wide enough to take in part of the neighbours' states, so its weight at the Fermi level can be too high.", "These states are calculated without spin–orbit coupling, which would split In 5p."], "caution": "The crystal's structure or ground state is in some doubt; see the notes after the results.", "values": {"filled_shells": {"In 5s": {"electrons_per_atom": 1.1, "centre_eV": -6.17, "lower_mark_eV": -9.9, "upper_mark_eV": -3.0}, "In 5p": {"electrons_per_atom": 2.1, "centre_eV": -3.87, "lower_mark_eV": -9.1, "upper_mark_eV": -1.2}, "Ge 4s": {"electrons_per_atom": 1.5, "centre_eV": -8.36, "lower_mark_eV": -10.4, "upper_mark_eV": -3.9}, "Ge 4p": {"electrons_per_atom": 3.3, "centre_eV": -2.44, "lower_mark_eV": -5.8, "upper_mark_eV": -0.8}}, "states_at_the_fermi_level_per_eV_per_atom": 0.067, "mean_states_per_eV_per_atom_in_ranges_from_the_fermi_level": {"−1.5 to 0 eV": 0.42, "−0.3 to 0 eV": 0.13, "0 to 0.3 eV": 0.077, "0 to 1.5 eV": 0.39}, "shares_at_the_fermi_level_percent": {"Ge 4p": 55, "Sr 4d": 25, "In 5p": 6, "Ge 4s": 5, "In 5s": 4, "the rest": 4}, "states_at_the_fermi_level_per_eV_per_atom_of_its_element": {"Sr 4d": 0.051, "In 5s": 0.012, "In 5p": 0.019, "Ge 4s": 0.008, "Ge 4p": 0.083}}, "structure": {"cell": {"a": 12.951, "b": 4.301, "c": 9.3, "beta": 111.55}, "sites": [["Sr", "2a", 0, 0, 0], ["Sr", "4i", 0.3934, 0, 0.3127], ["In", "4i", 0.3002, 0, 0.6604], ["Ge", "4i", 0.0937, 0, 0.3914], ["Ge", "4i", 0.2921, 0, 0.9579]], "relaxed_in": "r²SCAN", "starting_structure": "a calculated one from the Alexandria database"}, "ground_state": {"method": "r²SCAN", "program": "our DFT code", "energy_above_hull_meV_per_atom": 36, "magnetic_order": "none"}, "notes_on_the_results": {"notes": ["Within 1.5 eV of the Fermi level the density of states, per eV and atom and averaged over about 0.1 eV, is highest (0.68) at +1.10 eV. Within 1.5 eV of the Fermi level it is lowest (0.050) at +0.05 eV.", "The remaining notes are on the crystal's structure and ground state.", "The ground state's bands, in r²SCAN, touch or overlap only slightly, and that functional can close a real gap."]}, "run_times": {"this_property": ["Our DFT code, r²SCAN single point with density of states, 2 runs (9 atoms, 324 k-points, 2,048-point k-mesh for the density of states): 50 to 54 s each on 16 vCPUs (AMD EPYC).", "Of these, the runs added for the analysis of the shells (methods run: r²SCAN) used 13 vCPU-minutes.", "Of these, the runs added for the analysis of the Fermi level (methods run: r²SCAN) used 14 vCPU-minutes.", "A calculation may also rest on runs that weren't added for it."]}}